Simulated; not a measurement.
{"formula": "In4BiTe2", "space_group": "I4_1/amd", "property": "plasma frequency and Fermi velocity", "method": {"name": "r²SCAN+rVV10", "program": "The DFT code and BoltzTraP2 26.3.1", "known_error": "In our tests on 28 metals, its plasma frequencies missed the measured ones by 13% in the median and were mostly too high, most of all in the magnets Fe and FeSn, at 1.7 and 2.6 times the measured."}, "notes": ["BoltzTraP2 interpolated the bands from 834 irreducible k-points. The sums over the Fermi surface are at 300 K, without spin–orbit coupling. The plasma frequency is Drude's, unscreened. All electrons are taken to have one mean free path λ, which isn't calculated. Correlations that make electrons heavier are left out."], "structure": {"origin_choice": 2, "cell": {"a": 9.704, "c": 9.618}, "sites": [["In", "16h", 0, 0.0661, 0.1787], ["Bi", "4a", 0, 0.75, 0.125], ["Te", "8d", 0, 0, 0.5]], "relaxed_in": "r²SCAN+rVV10", "starting_structure": "a calculated one from the Alexandria database"}, "values": {"plasma_frequency_eV": 3.43, "rms_fermi_velocity_1e5_m_per_s": 5.63, "resistivity_times_mean_free_path_1e-16_ohm_m2": 25.7, "lowest_plasma_frequency_eV": 3.42, "highest_plasma_frequency_eV": 3.44, "resistivity_times_mean_free_path_along_best_axis_1e-16_ohm_m2": 25.1, "resistivity_times_mean_free_path_along_worst_axis_1e-16_ohm_m2": 27.0}, "ground_state": {"method": "r²SCAN+rVV10", "program": "dft", "energy_above_hull_meV_per_atom": 124, "magnetic_order": "none"}, "notes_on_the_results": {"notes": ["The plasma frequency is 3.44 eV in the ab plane and 3.42 along c, with a root mean square of 3.43. On their own k-mesh, these sums have 0.46 states per eV and atom at the Fermi level.", "The resistivity times λ is 25.1 × 10⁻¹⁶ Ω m² in the ab plane and 27.0 along c, with a harmonic mean of 25.7."]}, "run_times": {"this_property": ["r²SCAN+rVV10 single point with band energies, 9 runs (14 atoms, 5×5×5 k-mesh): from 12 s (bands at 27 k-points) to 66 s (bands at 834 k-points) on 16 vCPUs (AMD EPYC), summing to 5.2 min.", "BoltzTraP2, band interpolation and Boltzmann transport, 5 runs (14 atoms, 6 bands): from 6 s (27 irreducible k-points) to 11 s (834 irreducible k-points) on 4 vCPUs (AMD EPYC), summing to 37 s.", "Together these used 86 vCPU-minutes."]}}